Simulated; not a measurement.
{"material": "A free film of monoclinic (P2₁/c) HfO2 with (001) faces, 4 layers of cations thick, with its lattice free, bare", "series": ["A free film of monoclinic (P2₁/c) HfO2 with (001) faces, 4 layers of cations thick, bare. What changes is the strain.", "A free film of monoclinic (P2₁/c) HfO2 with (001) faces, with its lattice free, bare. What changes is the thickness.", "A free film of a compound in the phase monoclinic (P2₁/c) with (001) faces, 4 layers of cations thick, with its lattice free, bare. What changes is the compound.", "A free film of HfO2 with faces that come from the fluorite cube's {100}, 4 layers of cations thick, with its lattice free, bare. What changes is the phase and its face."], "method": "Plane-wave PAW DFT in VASP 6.6.1, with static nuclei and a 600 eV cutoff, on a neutral periodic film of Hf8O16 with 14 Å of vacuum and a dipole correction. It was cut from the crystal's r²SCAN+rVV10 structure (indexed on a cell of 5.087, 5.183 and 5.249 Å at 90.0°, 99.3° and 90.0°), with a face of 5.087 × 5.183 Å at 90.0°. Energies are on a 2×2 k-mesh that is shifted off Γ. Levels are on a 2×2 one with Γ, which can miss a band's edge, and so are HSE06's energies, as differences from r²SCAN+rVV10's. One-shot HSE06 is HSE06's energy and levels on r²SCAN+rVV10's orbitals, without self-consistency. There is no vibrational energy, substrate or electrode. It began as the film that was found at that lattice with the help of the learned potential PET-MAD, whose search is in its own record, and r²SCAN+rVV10 then relaxed its atoms and its face's cell, with steps from PET-MAD. Areas are those before that, and its bonds are compared with the crystal's with that strain undone. Every atom was free, with no symmetry. The other functionals' values are single points on that structure and on its crystal's. By our own marks, a film keeps its phase if at most a twentieth of its middle layers' bonds break, as few are new, and as vectors they lie within 0.42 Å of the crystal's on average. A bond that moves by over 1.2 Å counts as broken.", "known_errors": ["r²SCAN+rVV10's bare surface energies, as means over Wulff shapes, against 17 measured on oxides, nearly all by calorimetry on powders: 28% off on average (our mark is 25%), and 7 are too large in size; the changes between them are 79% off (mark 50%), and 37 of 49 go the right way. This missed our marks. The measurements disagree too: monoclinic ZrO2 has 3.45 J/m² by its heat of solution (Radha et al., 2009), and 1.93 by that of adsorbing water (Drazin and Castro, 2015).", "r²SCAN+rVV10's shifts of the outer atoms, against 18 from diffraction on TiO2, Al2O3, MgO and ZnO: 64% off on average (our mark is 40%), and 12 are too large in size; 16 of 18 have the right sign. This missed our marks.", "The crystals' ionisation energies in HSE06, one-shot or self-consistent, against 9 from photoemission on oxides and GaN: 7% off on average (our mark is 10%), and 3 are too large in size; the changes between them are 71% off (mark 50%), and 24 of 27 go the right way. This missed our marks.", "A search with twice the effort, from another seed, found a lower form, by over 0.02 J/m², in 0 of 40 bare films that keep their phase. The largest gain was 0.00 J/m², or 0% of their mean surface energy.", "The records give the forms so found, but a film with no such start may have missed as much.", "In PBEsol, Quantum ESPRESSO's energies for each area differ from VASP's by 1.1% on average, in 82 of our bare films.", "On average over the 348 of our bare HfO2 films that had both, one-shot HSE06 differs from self-consistent HSE06 by 0.3% in the energy for each area, +0.05 eV (+0.6%) in the ionisation energy and +0.13 eV (+2.5%) in the gap.", "Another code, our DFT code, with its own PAW files, puts the polar, antipolar and tetragonal crystals' r²SCAN+rVV10 energies over the monoclinic's within 2.1 meV per cation of VASP's, and within 3.5%."], "doubts": ["Some of these results are doubtful; see the notes after them."], "thickness_at_the_crystal's_density_nm": 1.04, "r²SCAN+rVV10_phase": "Of the 42 bonds that its middle has as cut, it has broken 4, and it has made 4 new. As vectors they lie 0.62 Å from the crystal's. The coordination there is 6.2. So it has left its phase, as it was cut. Of the compound's crystals that we calculated, each turned and strained to fit, the nearest to its middle is tetragonal (P4₂/nmc), with the atoms a root-mean-square 0.22 Å off, and the next is polar orthorhombic (Pmn2₁), at 0.31 Å. That is no close fit.", "energies": {"about": "The film's energy over that of its crystal, for the area of its two faces, so it's their mean.", "excess_energy_J_per_m2": {"r²SCAN+rVV10": 1.402, "r²SCAN": 1.165, "PBEsol": 1.09, "LDA": 1.325, "one-shot HSE06": 1.004, "HSE06": 1.002, "spread_as_percent_of_the_main_value": 29}, "the_compound's_usual_phase": "monoclinic (P2₁/c)", "the_film's_energy_over_that_phase's_crystal_meV_per_cation": {"r²SCAN+rVV10": 576.6, "r²SCAN": 479.3, "PBEsol": 448.5, "LDA": 545.3, "one-shot HSE06": 413.0, "HSE06": 412.1}}, "r²SCAN+rVV10_stress": {"principal_strains_percent": [6.68, -8.52], "energy_gained_by_freeing_the_lattice_meV_per_cation": 246.8}, "levels_eV": {"the_top's_vacuum_over_the_bottom's": {"r²SCAN+rVV10": 0.0, "r²SCAN": 0.0, "PBEsol": 0.0, "LDA": 0.0, "HSE06": 0.0}, "about_the_edges": "Against the vacuum beside each face. The film's own edges are its last filled and first empty levels, wherever in the film they lie.", "the_film's_own_edges": {"r²SCAN+rVV10": {"top": {"ionisation_energy": 8.52, "electron_affinity": 3.34}, "bottom": {"ionisation_energy": 8.52, "electron_affinity": 3.34}, "gap": 5.18}, "one-shot HSE06": {"top": {"ionisation_energy": 9.31, "electron_affinity": 2.82}, "bottom": {"ionisation_energy": 9.31, "electron_affinity": 2.82}, "gap": 6.49}, "HSE06": {"top": {"ionisation_energy": 9.29, "electron_affinity": 2.93}, "bottom": {"ionisation_energy": 9.29, "electron_affinity": 2.93}, "gap": 6.36}}}, "r²SCAN+rVV10_structure": {"about": "Coordinations are Hoppe's effective ones, with their weighted bond lengths. An anion's charge is Bader's, with its hydrogens'. A face's anions are those down to 1.2 Å under its outer layer of cations.", "space_group_within_0.05_A": "P2_1/m", "its_cut_leaves_two_like_faces": true, "the_crystal": {"coordination": 6.8, "bond_A": 2.125, "bader_charge_e": 2.65, "anions": ["4 O on 3 cations at 2.08 Å, -1.30 e", "4 O on 4 cations at 2.19 Å, -1.35 e"]}, "layers_of_cations_from_the_top": {"coordination": [5.1, 6.2, 6.2, 5.1], "bond_A": [2.06, 2.102, 2.102, 2.06], "bader_charge_e": [2.6, 2.63, 2.63, 2.6]}, "spacings_between_them_A": [2.409, 2.868, 2.409], "their_changes_from_the_crystal's_percent": [-7.0, 10.7, -7.0], "each_face's_anions_and_any_foreign_ones_inside": {"top": ["2 O on 2 cations at 1.97 Å, -1.23 e", "2 O on 4 cations at 2.21 Å, -1.36 e"], "bottom": ["2 O on 2 cations at 1.97 Å, -1.23 e", "2 O on 4 cations at 2.21 Å, -1.36 e"]}, "cell_A": [[5.088, -0.384, 0.0], [-0.391, 5.087, 0.0], [0.0, 0.0, 23.8]], "fractional_positions": {"O": "0.0837 0.3348 0.7057; 0.5837 0.8348 0.7057; 0.0839 0.8345 0.6286; 0.5839 0.3345 0.6286; 0.0862 0.3322 0.5939; 0.5862 0.8322 0.5939; 0.6475 0.2707 0.5177; 0.1475 0.7707 0.5177; 0.1869 0.2312 0.4823; 0.6869 0.7312 0.4823; 0.7482 0.1698 0.4061; 0.2483 0.6698 0.4061; 0.2506 0.1674 0.3714; 0.7506 0.6674 0.3714; 0.7508 0.1672 0.2943; 0.2509 0.6671 0.2943", "Hf": "0.3339 0.5846 0.6615; 0.8339 0.0847 0.6615; 0.3318 0.0865 0.5602; 0.8318 0.5865 0.5602; 0.5027 0.4154 0.4398; 0.0027 0.9155 0.4398; 0.5007 0.9173 0.3385; 0.0007 0.4173 0.3385"}}, "notes_on_the_results": {"doubts": ["This film has left the phase that it was cut from, so its values are those of what it became, and its energy for each area isn't that phase's surface energy. "]}, "run_times": ["a crystal's r²SCAN+rVV10 relaxation in VASP, with steps from PET-MAD, 3 runs (12 to 24 atoms): 415 to 482 s each on 16 vCPUs (AMD EPYC).", "a search of the faces with the learned potential PET-MAD, 2 runs (24 atoms): 117 to 193 s each on 16 vCPUs (AMD EPYC).", "a film's r²SCAN+rVV10 relaxation in VASP, with steps from PET-MAD, 2 runs (24 atoms): 271 to 1,483 s each on 16 vCPUs (AMD EPYC).", "relaxations with the learned potential PET-MAD (24 atoms): 28 s on 8 vCPUs (AMD EPYC).", "a film's single points in VASP, in r²SCAN+rVV10, r²SCAN, PBEsol and the LDA, with Bader's charges by critic2 (24 atoms): 246 s on 16 vCPUs (Intel Xeon).", "a film's one-shot HSE06 single point in VASP, after one in r²SCAN+rVV10 (24 atoms): 178 s on 16 vCPUs (Intel Xeon).", "a film's HSE06 single point in VASP, after one in r²SCAN+rVV10 (24 atoms): 2,300 s on 16 vCPUs (AMD EPYC).", "a crystal's single points in VASP, in r²SCAN+rVV10, r²SCAN, PBEsol and the LDA, with Bader's charges by critic2 (12 atoms): 188 s on 8 vCPUs (AMD EPYC).", "a crystal's one-shot HSE06 single point in VASP, after one in r²SCAN+rVV10, 2 runs (12 atoms): 135 to 137 s each on 8 vCPUs (AMD EPYC).", "a crystal's HSE06 single point in VASP, after one in r²SCAN+rVV10 (12 atoms): 495 s on 16 vCPUs (AMD EPYC).", "a crystal's single points in VASP, in r²SCAN+rVV10, r²SCAN, PBEsol and the LDA, with Bader's charges by critic2 (12 atoms): 176 s on 16 vCPUs (AMD EPYC).", "a crystal's HSE06 single point in VASP, after one in r²SCAN+rVV10 (12 atoms): 583 s on 32 vCPUs (AMD EPYC).", "a crystal's r²SCAN+rVV10 relaxation in VASP, with steps from PET-MAD, 6 runs (12 atoms): 264 to 519 s each on 8 vCPUs (AMD EPYC)."]}